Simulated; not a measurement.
{"formula": "Hf3Pd2Zn", "space_group": "P4mm", "property": "plasma frequency and Fermi velocity", "method": {"name": "r²SCAN", "program": "The DFT code and BoltzTraP2 26.3.1", "known_error": "In our tests on 28 metals, its plasma frequencies missed the measured ones by 13% in the median and were mostly too high, most of all in the magnets Fe and FeSn, at 1.7 and 2.6 times the measured."}, "notes": ["BoltzTraP2 interpolated the bands from 192 irreducible k-points. The sums over the Fermi surface are at 300 K, without spin–orbit coupling. The plasma frequency is Drude's, unscreened. All electrons are taken to have one mean free path λ, which isn't calculated. Correlations that make electrons heavier are left out.", "These are the figures of the magnetic order that is given, and can change much with that order.", "The remaining notes are on the crystal's structure and ground state.", "r²SCAN can give a metal moments that are too large, or that the real one lacks, and can choose the wrong order."], "caution": "The crystal's structure or ground state is in some doubt; see the notes after the results.", "structure": {"cell": {"a": 3.275, "c": 10.049}, "sites": [["Hf", "1a", 0, 0, 0], ["Hf", "1a", 0, 0, 0.3414], ["Hf", "1b", 0.5, 0.5, 0.5408], ["Pd", "1a", 0, 0, 0.7038], ["Pd", "1b", 0.5, 0.5, 0.167], ["Zn", "1b", 0.5, 0.5, 0.8364]], "relaxed_in": "r²SCAN", "starting_structure": "a calculated one from the Open Quantum Materials Database"}, "values": {"plasma_frequency_eV": 3.17, "rms_fermi_velocity_1e5_m_per_s": 3.61, "resistivity_times_mean_free_path_1e-16_ohm_m2": 19.3, "lowest_plasma_frequency_eV": 2.29, "highest_plasma_frequency_eV": 3.53, "resistivity_times_mean_free_path_along_best_axis_1e-16_ohm_m2": 16.1, "resistivity_times_mean_free_path_along_worst_axis_1e-16_ohm_m2": 31.9, "spin_polarisation_of_current_percent": -31}, "ground_state": {"method": "r²SCAN", "program": "dft", "energy_above_hull_meV_per_atom": 43, "magnetic_order": "ferromagnetic", "kind_of_order_is_decided_in_this_method": false}, "notes_on_the_results": {"notes": ["The plasma frequency is 3.53 eV in the ab plane and 2.29 along c, with a root mean square of 3.17.", "The resistivity times λ is 16.1 × 10⁻¹⁶ Ω m² in the ab plane and 31.9 along c, with a harmonic mean of 19.3.", "The mean plasma frequency is 1.86 eV for the majority spin and 2.57 eV for the minority spin, which add in squares. In these sums the two spins have 0.23 and 0.30 states per eV and atom, with root-mean-square velocities of 3.18 and 3.92 × 10⁵ m/s. With one relaxation time, the current's spin polarisation is 31%, in favour of the minority spin.", "The remaining notes are on the crystal's structure and ground state.", "The magnetic order is undecided, since the lowest states are too close to rank with confidence."]}, "run_times": {"this_property": ["r²SCAN single point with band energies, 3 runs (6 atoms, 968 k-points, spin-polarised): from 23 s (bands at 84 k-points) to 37 s (bands at 320 k-points) on 16 vCPUs (AMD EPYC), summing to 84 s.", "BoltzTraP2, band interpolation and Boltzmann transport, 2 runs (6 atoms, 10 bands): 3 s (84 irreducible k-points) and 4 s (192 irreducible k-points) on 4 vCPUs (AMD EPYC).", "Together these used 23 vCPU-minutes."]}}